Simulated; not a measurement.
{"series": "A film of tetragonal (P4mm) BaTiO₃ (001), 9 cation planes thick, ending in TiO₂, at the polar bulk's lattice, between two like electrodes", "what_changes": "both electrodes", "about": "These values are gathered from the members' own records, and the series may have further members that aren't given here. A pair of members is compared in the methods that have both. The methods disagree on it if two put it in opposite orders, each by more than any stated margin, and it's otherwise too close to tell if one is within that margin. Signs are counted likewise. A percentage is null where the mean size is within the margin. Agreement between methods doesn't show that they're right.", "quantities": [{"quantity": "the upward polarisation in the film's middle, as a share of the bulk's at the same strain, after relaxing from the upward state", "methods_and_checks": ["Each is a shorted, periodic stack at 0 K, relaxed in r²SCAN+rVV10 in VASP from one domain, with interfaces that the learned potential PET-MAD proposed. The other methods are single points on that structure. The electrodes are strained onto the film, by amounts and in cells that can differ between members. An alloy is one ordered arrangement. A stack with an electrode of pure Fe, Co or Ni has collinear spin, and any other has no spin, even if it's magnetic. The barriers' changes on switching also miss our mark. Eight are a mean of 0.7 eV (130%) from measured ones, which is worse than guessing no change. SrRuO₃'s screening length on BaTiO₃ is 2.1 and 3.4 times two measured ones. An electrode twice as thick moved two stacks' changes by 0.05 eV (14 and 10%). Faces of nearly the same energy can have very different barriers, and the search can miss a lower one. Between HfO₂, Hf₀.₅Zr₀.₅O₂ and ZrO₂ on one electrode, beyond the usual shift between those films, 30% of the barriers differed by over 0.25 eV (14% of their mean), and the worst by 2.5 eV, which can reverse the change on switching. So such a difference may come from the face that was found, and not from the film or electrode."], "members": [{"member": "Pt(001)", "note": "Its cell has 16 Å², with an electrode strained by up to 1%. Polarised upwards: Its middle lost most of its polarisation across the film. It has doubts on its thinness. ", "r²SCAN+rVV10": 0.05}, {"member": "SrO-ended SrRuO₃(001)", "note": "Its cell has 16 Å², with an electrode strained by up to 1%. Polarised upwards: Its middle lost most of its polarisation across the film. It has doubts on spin and its thinness.", "r²SCAN+rVV10": 0.07}]}]}